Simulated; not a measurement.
{"title": "Further dissociation, on bare Pt(111): first Ti(NMe₂)₄ dissociates at its bond to NMe₂; and in this step the fragment gives NMe₂ to the face", "sort": "further dissociation", "process": "Steps of this sort occur in chemical vapour and atomic layer deposition. These molecules and this surface are one of many combinations that were calculated for comparison, and need not be a working process.", "equation": "Ti(NMe₂)₃* → Ti(NMe₂)₂* + NMe₂*", "notation": "A star marks what is bound to the surface. NMe₂ is dimethylamido.", "surface": "bare Pt(111), carrying the product of Ti(NMe₂)₄ → Ti(NMe₂)₃* + NMe₂*. Its Ti atom is bonded to three Pt of the face's own", "molecules": ["Ti(NMe₂)₄, tetrakis(dimethylamido)titanium (TDMAT)"], "series": [{"series": "on several surfaces: first Ti(NMe₂)₄ dissociates at its bond to NMe₂; and in this step the fragment gives NMe₂ to the face", "what_changes": "the surface", "here": "bare Pt(111)"}, {"series": "on bare Pt(111): first TiL₄ dissociates at its bond to L; and in this step the fragment gives L to the face", "what_changes": "the ligand L", "here": "NMe₂"}, {"series": "on bare Pt(111): Ti(NMe₂)₄ loses one NMe₂ after another, the first as it arrives from the gas", "what_changes": "the number of ligands already lost", "here": 1}], "method": {"slab": "The slab was cut from the bulk crystal, with 4 atomic layers. The lowest 2 are held at the bulk's places. The cell has r²SCAN+rVV10's own lattice constants. For this record DFT relaxed all but the 32 held atoms of the slab's 101 (Pt₆₄TiC₈H₂₄N₄), in a periodic cell of 11.10 by 11.10 Å at 120° (1.07 nm²) that is 25 Å high.", "dft": "Plane-wave PAW DFT in our DFT code, with a cutoff of 570 eV (around which the plane waves fade out), a 3×3 mesh of k-points centred on Γ, Gaussian smearing of 0.2 eV and a dipole correction. Structures were converged on r²SCAN+rVV10's own forces, to 0.03 eV/Å unless a doubt says otherwise, by our optimiser, in which a learned potential only chooses the next point. Each energy is then a single point with a search for lower electronic states, magnetic ones included. The values in rev-vdW-DF2 and RPBE are such single points on r²SCAN+rVV10's structures, and not those methods' own minima or saddles. RPBE has no dispersion term, so can put a state that dispersion binds, as it does a large adsorbed molecule, far too high.", "search": "Paths were searched with the potential PET-MAD (PET-MAD-S 1.6, learned from r²SCAN without spin), with D3(BJ) added. From 9 choices of reacting atoms it relaxed 224 poses with the bonds half made, tried to climb from 37 of them to saddles, and drove the bonds from 20 other starts, and found 23 paths, repeats included. The choices were of these sorts: towards a Pt atom bonded to nine Pt and one Ti; towards a Pt atom bonded to one N, nine Pt and one Ti; towards a Pt atom bonded to nine Pt. A second learned potential made 168 further searches for saddles. 7 of the lowest paths were then tried in DFT. The record gives one that runs downhill from the gas if there is one, and otherwise the lowest, preferring those without side reactions. Each saddle has a negative curvature in DFT, and was followed down on both sides. A lower path, or another reaction altogether, may exist.", "zero_point_terms": "They are harmonic, from the vibrations of 15 atoms at and around the reacting bonds, with all the others held. Each is for r²SCAN+rVV10's own states, and needn't suit a method whose value is between others.", "warnings": "The optimiser's points go through the program's interface for dynamics, which can warn of a trajectory's energy whenever the search jumps to an unrelated structure. A real change of electronic state at a given structure shows against its single point, and is then listed as a doubt."}, "known_errors": ["This sort of step hasn't been checked against measurements. Where 17 of our saddles' energies from the gas were set against experiments, mostly for small molecules on silicon and metals, r²SCAN+rVV10 was off by 0.38 eV on average (70% of their mean size), and too low in 16. On the same structures the error was 0.30 eV (55%) in rev-vdW-DF2, 0.28 eV (51%) in RPBE.", "In 97 random steps of this kind, searched with one potential, a second search with twice the tries found a path more than 0.1 eV lower, or one with no barrier, in 16, where barriers averaged 0.9 eV. Three slower ones hadn't ended, and neither search can find a mechanism that wasn't among its routes.", "On our structures, mostly of non-metals, VASP's single points repeated 133 of r²SCAN+rVV10's barriers to 0.008 eV on average (1% of their mean size), and 159 reaction energies to 0.012 eV (1%). A finer k-mesh moved such values by under 0.01 eV on average (under 1%), and by 0.17 eV at most.", "Energies are electronic ones, extrapolated to no smearing, with no zero-point, thermal or entropy terms and no spin–orbit coupling. They hold for this slab and coverage, and the slab's size wasn't varied for this case."], "doubts": ["Some of these results are doubtful; see the notes after them."], "reacting_bonds": {"site_and_mechanism": "towards a Pt atom bonded to nine Pt", "bonds_to_break": ["Ti65–N94"], "pairs_that_the_search_drew_together": ["N94–Pt62"]}, "outcome": "One saddle was found on the path.", "values": [{"quantity": "barrier", "definition": "The energy of the saddle less that of the surface before the step. The path itself starts 0.06 eV above the latter, and no barrier between those two was calculated.", "eV": {"r²SCAN+rVV10": 1.05, "rev-vdW-DF2": 1.01, "RPBE": 0.79}, "agreement": "The slab's 2 methods with dispersion span 0.04 eV, or 4% of r²SCAN+rVV10's value.", "zero_point_term_to_add_eV": {"r²SCAN+rVV10": -0.06}}, {"quantity": "reverse barrier", "definition": "The energy of the saddle less that of the path's end.", "eV": {"r²SCAN+rVV10": 0.48, "rev-vdW-DF2": 0.45, "RPBE": 0.36}, "agreement": "The slab's 2 methods with dispersion span 0.03 eV, or 6% of r²SCAN+rVV10's value.", "zero_point_term_to_add_eV": {"r²SCAN+rVV10": -0.04}}, {"quantity": "reaction energy", "definition": "The energy of the path's end less that of the surface before the step. It's negative where the step releases energy. The product is the minimum in which this path ends, and may not be the lowest.", "eV": {"r²SCAN+rVV10": 0.57, "rev-vdW-DF2": 0.55, "RPBE": 0.43}, "agreement": "The slab's 2 methods with dispersion agree on the sign, and span 0.02 eV, or 4% of r²SCAN+rVV10's value. RPBE, without dispersion, has the same sign as r²SCAN+rVV10.", "zero_point_term_to_add_eV": {"r²SCAN+rVV10": -0.02}}], "rate_constants": {"about": "log₁₀ of rates in s⁻¹ over one saddle at one site, by harmonic transition-state theory. Each takes its method's energies, and r²SCAN+rVV10's quantum vibrations of the atoms that the zero-point terms cover, with those under 50 cm⁻¹ raised to that. The spread is that of the methods with dispersion. It isn't the whole error, since tunnelling, other paths, anharmonic motion and the other atoms' entropy are left out. None is given where a barrier is too low for the theory, or from a molecule that the method binds by under 3kT. They haven't been checked against measurements, and aren't rates of growth or etching.", "tables": [{"of": "From the surface before the step over the saddle.", "rates": [{"celsius": 100, "log10_per_second": {"r²SCAN+rVV10": -0.1, "rev-vdW-DF2": 0.4, "RPBE": 3.4}, "spread_in_decades": 0.5}, {"celsius": 200, "log10_per_second": {"r²SCAN+rVV10": 2.8, "rev-vdW-DF2": 3.2, "RPBE": 5.6}, "spread_in_decades": 0.4}, {"celsius": 300, "log10_per_second": {"r²SCAN+rVV10": 4.7, "rev-vdW-DF2": 5.0, "RPBE": 7.0}, "spread_in_decades": 0.3}, {"celsius": 400, "log10_per_second": {"r²SCAN+rVV10": 6.0, "rev-vdW-DF2": 6.3, "RPBE": 8.0}, "spread_in_decades": 0.3}]}, {"of": "Backwards from the path's end over the saddle.", "rates": [{"celsius": 100, "log10_per_second": {"r²SCAN+rVV10": 7.2, "rev-vdW-DF2": 7.6, "RPBE": 8.9}, "spread_in_decades": 0.4}, {"celsius": 200, "log10_per_second": {"r²SCAN+rVV10": 8.5, "rev-vdW-DF2": 8.8, "RPBE": 9.9}, "spread_in_decades": 0.3}, {"celsius": 300, "log10_per_second": {"r²SCAN+rVV10": 9.4, "rev-vdW-DF2": 9.7, "RPBE": 10.5}, "spread_in_decades": 0.3}, {"celsius": 400, "log10_per_second": {"r²SCAN+rVV10": 10.0, "rev-vdW-DF2": 10.3, "RPBE": 11.0}, "spread_in_decades": 0.3}]}]}, "notes": ["A separate search over sites and conformers found no product of this equation alone that lies more than 0.05 eV below this path's.", "The first search's path had its top at +1.05 eV from the surface before the step in r²SCAN+rVV10, and a saddle at which none of the step's bonds was clearly changing. So the search was repeated from another seed. That gave a path whose saddles and end reach +1.05 eV, and whose last energy, with any further reactions, is +0.57 eV. It was less sound or not clearly better, so this record gives the first. The first's last energy is +0.57 eV.", "In rev-vdW-DF2 the atoms' moments differ much from r²SCAN+rVV10's in the saddle.", "In RPBE the atoms' moments differ much from r²SCAN+rVV10's in the saddle."], "states": {"about": "All of these are r²SCAN+rVV10's, unless a key names another method. An atom's number is its place in the cell, and a bonded neighbour is any atom within about 1.3 times the sum of the covalent radii, which at a saddle can be a mere contact. Energies count from the surface before the step, with any arriving gas far away. An imaginary wavenumber is from DFT's curvature along a direction that the optimiser's model gave, so its size is a lower limit. Atoms' moments are Hirshfeld's. A d band's centre is taken from 10 eV below the Fermi level to 5 eV above. The dipole is the whole cell's, and is positive where its positive end is on top.", "in_order": [{"state": "the surface before the step", "is": "a minimum", "energy_eV": 0.0, "lengths_Å": {"Ti65–N94": 2.04, "N94–Pt62": 3.52}, "bonded_neighbours_Å": {"Pt62": "9 Pt at 2.72 to 2.80", "Ti65": "N67 1.91, N85 2.03, N94 2.04, Pt56 2.42, Pt57 2.70, Pt53 2.70", "N94": "C95 1.47, C93 1.47, Ti65 2.04, Pt57 2.16"}, "bader_charges_e": {"Pt62": -0.07, "Ti65": 1.92, "N94": -1.1}, "work_function_eV": 3.4, "d_band_centres_from_the_fermi_level_eV": {"Pt62": -2.57, "Ti65": 0.7}, "dipole_e_Å": 1.43}, {"state": "the path's start", "is": "a minimum", "energy_eV": 0.06, "lengths_Å": {"Ti65–N94": 2.16, "N94–Pt62": 2.09}, "other_bonds_since_the_reactants": "Pt58–Ti65 and Pt62–Ti65 formed, and Pt56–Ti65 and Pt57–N94 parted"}, {"state": "the saddle", "is": "a saddle", "energy_eV": 1.05, "lengths_Å": {"Ti65–N94": 3.48, "N94–Pt62": 2.0}, "imaginary_wavenumber_per_cm": 176, "bonded_neighbours_Å": {"Pt62": "N94 2.00, 9 Pt at 2.79 to 2.98, Ti65 3.22", "Ti65": "N67 1.92, N85 2.04, Pt58 2.35, Pt57 2.43, Pt53 2.77, Pt62 3.22", "N94": "C95 1.45, C93 1.45, Pt62 2.00"}, "bader_charges_e": {"Pt62": 0.17, "Ti65": 1.81, "N94": -0.93}, "moments_muB": {"cell": 2.27, "Pt62": 0.16, "Ti65": 0.0, "N94": 0.36}, "work_function_eV": 3.4, "dipole_e_Å": 1.43, "other_bonds_since_the_reactants": "Pt58–Ti65 formed, and Pt56–Ti65 and Pt57–N94 parted"}, {"state": "the path's end", "is": "a minimum", "energy_eV": 0.57, "lengths_Å": {"Ti65–N94": 4.01, "N94–Pt62": 2.13}, "bonded_neighbours_Å": {"Pt62": "N94 2.13, 9 Pt at 2.77 to 2.99, Ti65 3.18", "Ti65": "N67 1.92, N85 2.05, Pt58 2.35, Pt57 2.41, Pt53 2.79, Pt62 3.18", "N94": "C93 1.47, C95 1.47, Pt50 2.10, Pt62 2.13"}, "bader_charges_e": {"Pt62": 0.07, "Ti65": 1.81, "N94": -0.92}, "work_function_eV": 3.36, "dipole_e_Å": 1.45, "other_bonds_since_the_reactants": "Pt50–N94, Pt58–Ti65 and Pt62–Ti65 formed, and Pt56–Ti65 and Pt57–N94 parted"}]}, "structures": {"about": "Positions in Å of the reacting groups and the atoms that hold them, with the vacuum along +z. The slab is periodic in its plane, so two bonded atoms may be printed a cell apart. The minima and saddles are r²SCAN+rVV10's.", "the path's start": "Pt50 9.71 8.77 12.80; Pt53 2.82 6.39 12.97; Pt57 5.59 6.34 12.89; Pt58 4.09 8.95 12.92; Pt62 6.94 8.76 12.98; Ti65 4.72 7.83 14.87; N67 4.32 8.53 16.62; N85 3.10 6.42 15.05; C93 7.72 7.61 15.66; N94 6.75 8.53 15.05; C95 6.87 9.83 15.72", "the saddle": "Pt50 9.67 8.81 12.79; Pt53 2.71 6.40 12.94; Pt57 5.59 6.32 12.96; Pt58 4.08 8.95 12.93; Pt62 6.89 8.83 13.04; Ti65 4.49 7.53 14.75; N67 4.81 8.16 16.54; N85 2.78 6.44 15.06; C93 8.13 7.67 15.63; N94 7.71 8.83 14.87; C95 7.78 10.03 15.68", "the path's end": "Pt50 9.66 8.85 12.90; Pt53 2.74 6.45 12.95; Pt57 5.61 6.35 12.93; Pt58 4.11 8.99 12.94; Pt62 6.90 8.88 13.02; Ti65 4.57 7.55 14.74; N67 5.07 8.12 16.51; N85 2.85 6.50 15.07; C93 8.47 7.63 15.43; N94 8.37 8.81 14.56; C95 8.42 9.98 15.45"}, "notes_on_the_results": {"doubts": ["At the saddle none of the step's own bonds is clearly forming or breaking: each is either well beyond a bond's length or little changed by the unstable mode, in which N94 moves most. So it's either a very loose saddle or that of another motion on the way, such as a group's turning. Values that rest on it are this path's, and a better path may lie lower.", "The program warned of the electronic state or energy of the surface before the step (unconfirmed nonmagnetic state).", "The program warned of the electronic state or energy of the path's start (unconfirmed state).", "The program warned of the electronic state or energy of the saddle (unconfirmed state).", "The program warned of the electronic state or energy of the path's end (unconfirmed state)."]}, "run_times": ["search for the lowest product with the learned potential PET-MAD and D3(BJ), 2 runs (101 atoms): 669 to 738 s each on 16 vCPUs (AMD EPYC).", "first guesses at the step's saddles with the learned potential PET-MAD and D3(BJ), 3 runs (101 atoms): 338 to 658 s each on 16 vCPUs (AMD EPYC, Intel Xeon).", "relaxations with a learned potential, and not DFT, 2 runs (101 atoms): 22 to 40 s each on one shared H100.", "checks of the proposed structures with the learned potential PET-MAD and D3(BJ), 4 runs (101 atoms): 23 to 138 s each on 8 vCPUs (AMD EPYC, Intel Xeon).", "r²SCAN+rVV10 relaxation in our DFT code, with the learned potential PET-MAD choosing the steps, 8 runs (64 to 101 atoms): 84 to 709 s each on 16 vCPUs (AMD EPYC, Intel Xeon).", "r²SCAN+rVV10 single point in our DFT code, with a search for lower electronic states, 14 runs (64 to 101 atoms): 1,506 to 8,025 s each on 16 vCPUs (AMD EPYC, Intel Xeon, Intel Xeon 6975P-C, Intel Xeon Platinum 8488C).", "r²SCAN+rVV10 relaxation of a molecule in our DFT code, with the learned potential PET-MAD choosing the steps (37 atoms): 104 s on 16 vCPUs (Intel Xeon).", "r²SCAN+rVV10 single point of a molecule in our DFT code, with a search for lower electronic states (37 atoms): 105 s on 16 vCPUs (AMD EPYC 9755).", "search for the step's paths with the learned potential PET-MAD and D3(BJ), 2 runs (101 atoms): 3,751 to 6,370 s each on 16 vCPUs (AMD EPYC).", "searches for saddles and their ends with a learned potential, and not DFT, 6 runs (101 atoms): 11 to 253 s each on one shared H100.", "turning groups about their bonds, with no energies, 2 runs: 2 to 3 s each on 4 vCPUs (Intel Xeon).", "r²SCAN+rVV10 search for saddles and their ends in our DFT code, with the learned potential PET-MAD choosing the steps, 2 runs (101 atoms): 4,093 to 8,125 s each on 16 vCPUs (AMD EPYC, Intel Xeon).", "r²SCAN+rVV10 search for saddles and their ends in our DFT code, with the learned potential PET-MAD choosing the steps, 2 runs (101 atoms): 12,874 to 19,097 s each on 32 vCPUs (AMD EPYC, Intel Xeon).", "r²SCAN+rVV10 single point in our DFT code, with a search for lower electronic states, 6 runs (101 atoms): 1,242 to 3,754 s each on 32 vCPUs (AMD EPYC, Intel Xeon).", "rev-vdW-DF2 single point in our DFT code, with a search for lower electronic states (101 atoms): 830 s on 16 vCPUs (Intel Xeon 6975P-C).", "RPBE single point in our DFT code, with a search for lower electronic states (101 atoms): 506 s on 16 vCPUs (Intel Xeon).", "rev-vdW-DF2 single points on 2 structures in our DFT code, with a search for lower electronic states, 2 runs (101 atoms): 559 to 883 s each on 32 vCPUs (AMD EPYC, Intel Xeon).", "RPBE single points on 2 structures in our DFT code, with a search for lower electronic states, 2 runs (101 atoms): 1,357 to 1,983 s each on 32 vCPUs (Intel Xeon).", "r²SCAN+rVV10 force constants by finite differences in our DFT code, 3 runs (101 atoms): 5,512 to 6,902 s each on 16 vCPUs (Intel Xeon, Intel Xeon 6975P-C).", "r²SCAN+rVV10 force constants by finite differences in our DFT code, 2 runs (101 atoms): 4,942 to 5,246 s each on 32 vCPUs (AMD EPYC)."]}